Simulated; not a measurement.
{"formula": "Ca2Pd3Ge4Si", "space_group": "P-4m2", "property": "electric field gradients and quadrupole couplings", "method": {"name": "r²SCAN", "program": "our DFT code", "known_error": "In our tests on 74 crystals, 83 quadrupole couplings of various elements lay typically 10% from the measured ones, and within 25% four times in five, though small ones can be far off."}, "notes": ["The gradients are for atoms at rest. Vzz is the tensor's principal value of largest size. A coupling is the size of eQVzz/h, for the isotope's tabulated quadrupole moment Q (Stone, IAEA, INDC(NDS)-0833, 2021). A site's number counts its element's sites in the structure's order."], "caution": "Some of these results are doubtful; see the notes after them.", "structure": {"cell": {"a": 4.076, "c": 11.147}, "sites": [["Ca", "2g", 0, 0.5, 0.2497], ["Pd", "1a", 0, 0, 0], ["Pd", "2g", 0, 0.5, 0.6393], ["Ge", "1c", 0.5, 0.5, 0.5], ["Ge", "1d", 0, 0, 0.5], ["Ge", "2g", 0, 0.5, 0.8596], ["Si", "1b", 0.5, 0.5, 0]], "relaxed_in": "r²SCAN", "starting_structure": "a calculated one from the Alexandria database"}, "values": {"sites": {"Ca": {"Vzz_1e21_V_per_m2": 1.81, "asymmetry": 0.14, "Vzz_axis": "along c", "isotope": "43Ca", "quadrupole_coupling_size_MHz": 1.79, "highest_NQR_line_MHz": 0.382}, "Pd1": {"Vzz_1e21_V_per_m2": -4.68, "asymmetry": 0.0, "isotope": "105Pd", "quadrupole_coupling_size_MHz": 74.7, "highest_NQR_line_MHz": 22.4}, "Pd2": {"Vzz_1e21_V_per_m2": -6.05, "asymmetry": 0.18, "isotope": "105Pd", "quadrupole_coupling_size_MHz": 96.6, "highest_NQR_line_MHz": 28.8}, "Ge1": {"Vzz_1e21_V_per_m2": -9.11, "asymmetry": 0.0, "isotope": "73Ge", "quadrupole_coupling_size_MHz": 43.2, "highest_NQR_line_MHz": 7.19}, "Ge2": {"Vzz_1e21_V_per_m2": -9.23, "asymmetry": 0.0, "isotope": "73Ge", "quadrupole_coupling_size_MHz": 43.8, "highest_NQR_line_MHz": 7.29}, "Ge3": {"Vzz_1e21_V_per_m2": 6.89, "asymmetry": 0.13, "isotope": "73Ge", "quadrupole_coupling_size_MHz": 32.6, "highest_NQR_line_MHz": 5.43}, "Si": {"Vzz_1e21_V_per_m2": -2.79, "asymmetry": 0.0}}}, "ground_state": {"method": "r²SCAN", "program": "our DFT code", "energy_above_hull_meV_per_atom": 87, "magnetic_order": "none"}, "notes_on_the_results": {"notes": ["The gradient at Pd1 and Pd2 is what is left of large parts that cancel. In our repeats of gradients over 0.3 × 10²¹ V/m² that passed our other checks, our DFT code's and VASP's sizes differed by over a quarter at 3 of 36 sites of Pd and 12 of 55 of Pt.", "At Pd1, Pd2, Ge1, Ge2, Ge3 and Si, a coarser mesh of k-points may change the gradient by up to a quarter, or by 0.04 × 10²¹ V/m² where it is small."]}, "run_times": {"this_property": ["Our DFT code, r²SCAN single point with electric field gradients (10 atoms, 2,000 k-points): 29 s on 16 vCPUs (Intel Xeon).", "Our DFT code, r²SCAN single point with electric field gradients (10 atoms, 968 k-points): 55 s on 4 vCPUs (Intel Xeon).", "Together these used 11 vCPU-minutes."]}}